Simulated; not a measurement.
{"formula": "Pb3Bi2S6", "space_group": "Cmcm", "property": "the elastic constants, and the bulk, shear and Young's moduli", "method": {"name": "small strains, starting from the crystal as relaxed in MS2", "program": "VASP 6.6.1", "run_in": "MS2", "as_run": ["VASP strained the relaxed crystal, in MS2."], "in_general": "The cell is strained slightly along each independent direction, its atoms are relaxed, and the elastic constants are read from the stresses, in the ground state's own method and magnetic order. The moduli are Hill's means for a dense polycrystal at 0 K. They say how a perfect crystal gives at first, and nothing of when it yields or breaks. Our DFT code, VASP or ABINIT gives the forces and stresses, and our own scripts fit the constants to them. Outside our DFT code they also relax the atoms, and they correct VASP's stress for its cutoff.", "caveats": ["The real crystal has Pb and Bi mixed almost equally on two sites. This is an ordered model of it, with Bi on the one that it seems to prefer."]}, "notes": ["VASP strained the relaxed crystal, in MS2."], "caution": "Some of these results are doubtful; see the notes after them.", "structure": {"cell": {"a": 4.083, "b": 13.4, "c": 20.706}, "sites": [["Pb", "4c", 0, 0.183, 0.25], ["Bi", "8f", 0, 0.0837, 0.633], ["Pb", "8f", 0, 0.3566, 0.5465], ["S", "4a", 0, 0, 0], ["S", "4c", 0, 0.8294, 0.25], ["S", "8f", 0, 0.2742, 0.1042], ["S", "8f", 0, 0.4503, 0.6643]], "relaxed_in": "MS2", "starting_structure": "a guess, made by exchanging Pb and Bi on two sites of an entry of the Crystallography Open Database"}, "values": {"bulk_modulus_in_GPa": 53, "shear_modulus_in_GPa": 13, "Young's_modulus_in_GPa": 35}, "notes_on_the_results": {"notes": ["Elastic constants in GPa (atoms relaxed under strains of about 1%, x along a and y in the plane of a and b): C₁₁ = 95.4, C₁₂ = 41.1, C₁₃ = 31.3, C₂₂ = 73.2, C₂₃ = 37.5, C₃₃ = 93.0, C₄₄ = 0.7, C₅₅ = 19.9, C₆₆ = 38.7.", "A polycrystal, by Hill's mean: bulk modulus 53.3 GPa, shear modulus 12.5 GPa, Young's modulus 34.9 GPa, Poisson's ratio 0.39. The crystal is so anisotropic that the mean is only a rough guide, since Reuss's and Voigt's bounds put the shear modulus between 3.1 and 22.0 GPa. The stiffness against the strain ε₄ is so near zero that a small error could make the crystal unstable."], "on_the_method": {"caveats": ["The stiffness against the strain ε₄ is so near zero that a small error could make the crystal unstable."]}}, "run_times": {"this_calculation": ["The learned potential PET-OMat, finite-difference Hessian to precondition DFT's relaxation, 7 runs (22 atoms): 10 to 15 s each on 4 vCPUs (Intel Xeon), summing to 85 s.", "VASP, MS2 relaxation in a fixed cell for the elastic constants, 6 runs (22 atoms, 90 k-points): from 15 min (3 steps) to 47 min (4 steps) on 32 vCPUs (AMD EPYC), summing to 2.4 h.", "VASP, MS2 relaxation in a fixed cell for the elastic constants (22 atoms, 90 k-points, 3 steps): 30 min on 16 vCPUs (AMD EPYC).", "VASP, MS2 single point for the elastic constants (22 atoms, 90 k-points): 10 min on 16 vCPUs (AMD EPYC).", "Together these used 87 vCPU-hours."]}}